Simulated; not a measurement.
{"formula": "Ca2RhAu3Ge4", "space_group": "P-4m2", "property": "plasma frequency and Fermi velocity", "method": {"name": "r²SCAN", "program": "The DFT code and BoltzTraP2 26.3.1", "known_error": "In our tests on 28 metals, its plasma frequencies missed the measured ones by 13% in the median and were mostly too high, most of all in the magnets Fe and FeSn, at 1.7 and 2.6 times the measured."}, "notes": ["BoltzTraP2 interpolated the bands from 654 irreducible k-points. The sums over the Fermi surface are at 300 K, without spin–orbit coupling. The plasma frequency is Drude's, unscreened. All electrons are taken to have one mean free path λ, which isn't calculated. Correlations that make electrons heavier are left out."], "values": {"plasma_frequency_eV": 4.86, "rms_fermi_velocity_1e5_m_per_s": 5.92, "resistivity_times_mean_free_path_1e-16_ohm_m2": 13.1, "lowest_plasma_frequency_eV": 3.7, "highest_plasma_frequency_eV": 5.34, "resistivity_times_mean_free_path_along_best_axis_1e-16_ohm_m2": 10.6, "resistivity_times_mean_free_path_along_worst_axis_1e-16_ohm_m2": 24.1}, "structure": {"cell": {"a": 4.258, "c": 10.912}, "sites": [["Ca", "2g", 0, 0.5, 0.2415], ["Rh", "1a", 0, 0, 0], ["Au", "1b", 0.5, 0.5, 0], ["Au", "2g", 0, 0.5, 0.6459], ["Ge", "1c", 0.5, 0.5, 0.5], ["Ge", "1d", 0, 0, 0.5], ["Ge", "2g", 0, 0.5, 0.8744]], "relaxed_in": "r²SCAN", "starting_structure": "a calculated one from the Alexandria database"}, "ground_state": {"method": "r²SCAN", "program": "dft", "energy_above_hull_meV_per_atom": 93, "magnetic_order": "none"}, "notes_on_the_results": {"notes": ["The plasma frequency is 5.34 eV in the ab plane and 3.70 along c, with a root mean square of 4.86. On their own k-mesh, these sums have 0.51 states per eV and atom at the Fermi level.", "The resistivity times λ is 10.6 × 10⁻¹⁶ Ω m² in the ab plane and 24.1 along c, with a harmonic mean of 13.1."]}, "run_times": {"this_property": ["r²SCAN single point with band energies (10 atoms, 256 k-points, bands at 50 k-points): 46 s on 4 vCPUs (Intel Xeon).", "r²SCAN single point with band energies, 6 runs (10 atoms, 256 k-points): from 12 s (bands at 105 k-points) to 33 s (bands at 320 k-points) on 16 vCPUs, summing to 2.7 min.", "BoltzTraP2, band interpolation and Boltzmann transport, 4 runs (10 atoms, 6 bands): from 8 s (50 irreducible k-points) to 14 s (654 irreducible k-points) on 4 vCPUs (AMD EPYC), summing to 46 s.", "Together these used 49 vCPU-minutes."]}}